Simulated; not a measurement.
{"formula": "C10H12F2O2S", "space_group": "P2_1", "property": "band gap", "method": {"name": "HSE06, without phonons or spin–orbit coupling, but for the values that name the coupling", "program": "dft", "known_error": "In our tests on crystals of molecules or rare-gas atoms, HSE06's gap was 2 to 4.6 eV narrower than our G₀W₀'s and 3.8 narrower than one measured band gap, though 0.3 above one edge of absorption."}, "notes": ["Coordinates of k are in the reciprocal axes of the conventional cell."], "values": {"band_gap_eV": 4.58, "gap_type": "indirect", "valence_top_at": "zone-boundary point k = (0.5, 0, 0)", "conduction_bottom_at": "Γ", "least_direct_gap_eV": 4.85, "least_direct_gap_at": "Γ", "band_gap_with_spin_orbit_eV": 4.58}, "structure": {"cell": {"a": 4.636, "b": 10.022, "c": 10.743, "beta": 94.39}, "sites": [["C", "2a", 0.0026, 0, 0.0446], ["C", "2a", 0.0001, 0.9324, 0.1574], ["C", "2a", 0.0154, 0.0707, 0.3755], ["C", "2a", 0.1818, 0.3244, 0.8294], ["C", "2a", 0.1788, 0.4573, 0.0567], ["C", "2a", 0.1671, 0.119, 0.4975], ["C", "2a", 0.2392, 0.007, 0.5906], ["C", "2a", 0.3627, 0.2832, 0.9308], ["C", "2a", 0.3601, 0.3469, 0.0465], ["C", "2a", 0.4569, 0.7948, 0.8432], ["H", "2a", 0.0562, 0.6565, 0.6815], ["H", "2a", 0.0167, 0.1864, 0.541], ["H", "2a", 0.1781, 0.2718, 0.7415], ["H", "2a", 0.148, 0.0833, 0.0344], ["H", "2a", 0.1705, 0.5079, 0.6089], ["H", "2a", 0.1728, 0.5076, 0.146], ["H", "2a", 0.255, 0.851, 0.8295], ["H", "2a", 0.4008, 0.6904, 0.8571], ["H", "2a", 0.4005, 0.936, 0.5631], ["H", "2a", 0.5051, 0.1986, 0.9205], ["H", "2a", 0.4331, 0.3027, 0.2428], ["H", "2a", 0.5068, 0.7398, 0.4573], ["O", "2a", 0.3037, 0.8463, 0.3583], ["O", "2a", 0.4245, 0.1846, 0.4714], ["S", "2a", 0.2553, 0.9736, 0.2847], ["F", "2a", -0.0075, 0.9387, 0.6144], ["F", "2a", 0.3421, 0.0638, 0.7018]], "relaxed_in": "r²SCAN+rVV10", "starting_structure": "a measured one from the Crystallography Open Database"}, "ground_state": {"method": "r²SCAN+rVV10", "program": "dft", "energy_above_hull_meV_per_atom": 221, "band_gap_eV": 3.7, "magnetic_order": "none"}, "notes_on_the_results": {"notes": ["Spin–orbit coupling doesn't change the gap in r²SCAN on this structure, and so is taken not to change HSE06's.", "The remaining notes are on the crystal's structure and ground state.", "Its volume ends 7% smaller than in the measured structure from which it began. The calculation leaves out thermal and zero-point expansion."]}, "run_times": {"this_property": ["HSE06 single point with band energies (54 atoms, 12 k-points, bands at 6 k-points): 21 s on 16 vCPUs (AMD EPYC).", "r²SCAN single point, 2 runs (54 atoms): 7 s (20 k-points) and 23 s (84 k-points) on 16 vCPUs (AMD EPYC).", "r²SCAN single point with band energies, 2 runs (54 atoms, 20 k-points): 11 s (bands at 10 k-points) and 29 s (bands at 75 k-points) on 16 vCPUs (AMD EPYC).", "r²SCAN+SOC single point with band energies (54 atoms, 20 k-points, with a search for the band edges over many further k-points): 1.9 min on 16 vCPUs (AMD EPYC).", "Together these used 54 vCPU-minutes.", "Of these, the runs added for a study of the band edges with spin–orbit coupling (methods run: r²SCAN, r²SCAN+SOC) used 49 vCPU-minutes.", "A calculation may also rest on runs that weren't added for it."]}}